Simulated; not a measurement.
{"formula": "YCuW2O8", "space_group": "P-1", "property": "electric field gradients and quadrupole couplings", "method": {"name": "r²SCAN", "program": "dft", "known_error": "In our tests on 74 crystals, 83 quadrupole couplings of various elements lay typically 10% from the measured ones, and within 25% four times in five, though small ones can be far off."}, "notes": ["The gradients are for atoms at rest. Vzz is the tensor's principal value of largest size. A coupling is the size of eQVzz/h, for the isotope's tabulated quadrupole moment Q (Stone, IAEA, INDC(NDS)-0833, 2021). A site's number counts its element's sites in the structure's order.", "Spin–orbit coupling is left out, which can move the gradients at and beside W. In our tests it moved some heavy elements' by next to nothing, and Bi's in Bi₂Se₃ by over half.", "We haven't compared a gradient at W with measurement, so the known error doesn't cover it.", "The remaining notes are on the crystal's structure and ground state.", "A real form can lie above another if it is made at high pressure or temperature. DFT can also misrank two forms, as r²SCAN puts rutile above anatase, and hcp Co above bcc.", "r²SCAN binds monovalent Cu in oxides too weakly against divalent Cu and the metal, by about 0.1 eV for each Cu atom in our test against measurement. So it makes Cu₂O unstable against CuO and Cu, though the real one is stable.", "r²SCAN puts Cu's and Ag's filled d levels too high, so such a compound's gap is typically 0.8 to 1.5 eV too narrow, and can close."], "caution": "Some of these results are doubtful; see the notes after them.", "values": {"sites": {"Y": {"Vzz_1e21_V_per_m2": 7.41, "asymmetry": 0.73}, "Cu": {"Vzz_1e21_V_per_m2": -8.66, "asymmetry": 0.38, "Vzz_axis": "towards a neighbouring O", "isotope": "63Cu", "quadrupole_coupling_size_MHz": 46.1, "highest_NQR_line_MHz": 23.6}, "W": {"Vzz_1e21_V_per_m2": 20.3, "asymmetry": 0.76}, "O1": {"Vzz_1e21_V_per_m2": 0.91, "asymmetry": 0.98, "isotope": "17O", "quadrupole_coupling_size_MHz": 0.562, "highest_NQR_line_MHz": 0.149}, "O2": {"Vzz_1e21_V_per_m2": 2.76, "asymmetry": 0.75, "isotope": "17O", "quadrupole_coupling_size_MHz": 1.71, "highest_NQR_line_MHz": 0.472}, "O3": {"Vzz_1e21_V_per_m2": 4.05, "asymmetry": 0.76, "isotope": "17O", "quadrupole_coupling_size_MHz": 2.51, "highest_NQR_line_MHz": 0.69}, "O4": {"Vzz_1e21_V_per_m2": -1.6, "asymmetry": 0.61, "isotope": "17O", "quadrupole_coupling_size_MHz": 0.988, "highest_NQR_line_MHz": 0.279}}}, "structure": {"cell": {"a": 4.999, "b": 6.013, "c": 6.038, "alpha": 109.63, "beta": 91.91, "gamma": 113.15}, "sites": [["Y", "1a", 0, 0, 0], ["Cu", "1f", 0.5, 0, 0.5], ["W", "2i", 0.2438, 0.4798, 0.6713], ["O", "2i", 0.0068, 0.2549, 0.7867], ["O", "2i", 0.0324, 0.6935, 0.6685], ["O", "2i", 0.4569, 0.2957, 0.5241], ["O", "2i", 0.4906, 0.2663, 0.0717]], "relaxed_in": "r²SCAN", "starting_structure": "a calculated one from the Materials Project"}, "ground_state": {"method": "r²SCAN", "program": "dft", "energy_above_hull_meV_per_atom": 21, "magnetic_order": "none"}, "notes_on_the_results": {"notes": ["By Löwdin's projections, Cu's d orbitals hold 9.69 electrons, and dxy + dx²−y² − (dxz + dyz)/2 − dz² is +0.24, with z along the axis of Vzz. These counts move charge from anions to cations, so they compare only between sites with like neighbours, and to about 0.03 electron. A positive imbalance makes Vzz more positive, but uneven p orbitals, which aren't counted, often outweigh it.", "Where the asymmetry is near 1, Vzz's sign and axis say little.", "The remaining notes are on the crystal's structure and ground state.", "Another structure of this formula, a measured one (COD 2002699) in space group P2/c, lies 6 meV per atom below the crystal."]}, "run_times": {"this_property": ["r²SCAN single point with electric field gradients (12 atoms, 252 k-points): 7 s on 16 vCPUs (AMD EPYC).", "r²SCAN single point (12 atoms, 252 k-points): 11 s on 16 vCPUs (AMD EPYC).", "Together these used 4.8 vCPU-minutes."]}}